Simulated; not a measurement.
{"material": "amorphous Si₉₃Ti₇ oxide", "family": "silicate glasses and oxynitrides", "design": {"base": "Si", "second": "Ti", "second_percent": 7, "third": null, "third_percent": 0, "fourth": null, "fourth_percent": 0, "nitrogen": 0}, "nominal_atomic_percent": {"O": 66.67, "Si": 31.0, "Ti": 2.33}, "method": "One cell of this glass, which learned potentials quenched from the melt and DFT then relaxed. One cell's values scatter about the glass's. Springs kept the hot anions from pairing. So fast a quench leaves more disorder than a real glass has, and the composition may really crystallise or unmix. VASP then calculated the cells in r²SCAN+rVV10 at one k-point, without spin. A learned potential proposes how the ions follow a strain or a field, and directions in which it slides are pinned. That can leave one cell's modulus a fifth too high. The moduli are Voigt's averages, an upper bound. Neighbours are counted within 1.32 times the cation's usual distance to its three nearest anions, and their means are over the cations. The mean bond length averages each kind of bond's median. The formation energy is from the elements' crystals and molecules, with no correction. The electrons' responses are plain r²SCAN's. The spectrum is of independent electrons on a finer mesh, with the empty bands raised by HSE06's shift. Tauc's line is fitted where α is 30,000 to 100,000 per cm, and no gap is given where it ends well below the cells' lowest transitions. The index is at 633 nm, from ε∞ in a finite field, with that spectrum's dispersion.", "check_against_measurements": {"summary": "Against measurements on dense films and bulk glasses of oxides and oxynitrides, this method's mean error, and its root-mean-square error in a change, were: density 1% low and 5% (45 cases); Young's modulus 18% low and 21% (29 cases); index 1% high and 3% (34 cases); dielectric constant κ 3% low and 37% (76 cases); Tauc gap 13% low and 23% (31 cases, and 1 with no value). Over amorphous materials of all sorts, they were 1% high and 2% for 50 bond lengths, and 1% high and 13% for 53 coordination numbers. No formation energy or thermal conductivity was compared.", "properties": {"density": {"bar": "met", "least_change_taken_as_resolved": "12%"}, "Young's modulus": {"bar": "missed, with an error in a change of 21% (23% among films), against a bar of 11% and 64% for predicting no change", "least_change_taken_as_resolved": "26%"}, "refractive index": {"bar": "missed, with an error in a change of 4.1% among films, against a bar of 3.5% and 19% for predicting no change", "least_change_taken_as_resolved": "7%"}, "dielectric constant κ": {"bar": "missed, with an error in a change of 37% (45% among films), against a bar of 15% and 90% for predicting no change", "least_change_taken_as_resolved": "45%"}, "Tauc gap": {"bar": "missed, with an error in a change of 23%, against a bar of 9% and 39% for predicting no change", "least_change_taken_as_resolved": "26%"}, "mean bond length": {"bar": "missed, with an error in a change of 2.7% among films, against a bar of 2% and 22% for predicting no change", "least_change_taken_as_resolved": "4%"}, "mean coordination number": {"bar": "missed, with an error in a change of 13% (15% among films), against a bar of 10% and 69% for predicting no change", "least_change_taken_as_resolved": "17%"}}}, "atoms_in_the_cell": {"O": 68, "Si": 31, "Ti": 3}, "density_g_per_cm3": 2.347, "youngs_modulus_gpa": 79.152, "mean_coordination": 4.059, "mean_bond_length_angstrom": 1.644, "formation_energy_ev_per_atom": -3.006, "bulk_modulus_gpa": 46.876, "shear_modulus_gpa": 32.477, "failures": [], "structure_from_the_learned_potential": {"cubic_cell_side_angstrom": 11.42, "positions_angstrom": {"O": [[1.463, 10.841, 10.658], [6.619, 8.528, 1.379], [0.496, 9.649, 1.275], [7.163, 6.018, 0.611], [8.69, 3.189, 7.923], [6.382, 2.539, 4.401], [8.133, 1.174, 3.168], [5.299, 4.006, 0.246], [10.604, 0.893, 2.335], [1.844, 4.324, 5.648], [0.218, 4.156, 10.254], [4.724, 0.65, 6.672], [0.544, 2.448, 0.723], [9.742, 8.166, 4.808], [7.38, 4.223, 10.137], [10.098, 5.663, 4.177], [3.57, 5.886, 4.395], [2.68, 3.705, 11.047], [10.347, 10.036, 10.727], [7.27, 5.407, 7.886], [8.866, 8.15, 0.371], [6.75, 11.395, 8.294], [1.439, 8.507, 7.891], [3.391, 7.219, 6.893], [9.302, 10.981, 8.332], [7.224, 0.514, 5.754], [6.379, 7.248, 6.414], [10.435, 1.427, 6.879], [5.681, 4.751, 3.236], [0.621, 6.213, 8.688], [4.537, 8.329, 11.206], [5.929, 11.339, 3.62], [8.281, 3.977, 3.25], [0.821, 8.242, 10.429], [2.792, 4.264, 7.878], [8.809, 10.646, 1.402], [7.822, 10.242, 10.424], [10.787, 3.456, 2.913], [11.235, 3.813, 7.646], [10.868, 7.564, 2.514], [3.056, 0.17, 8.692], [5.387, 6.065, 10.084], [3.663, 3.196, 3.933], [2.014, 8.024, 2.514], [1.947, 8.081, 5.139], [10.685, 10.263, 6.212], [5.194, 8.238, 8.645], [0.479, 11.259, 8.294], [0.293, 9.683, 3.837], [4.099, 9.407, 4.151], [3.704, 2.249, 1.52], [1.338, 1.908, 9.654], [3.466, 0.473, 3.453], [2.901, 10.123, 6.547], [4.498, 7.475, 2.358], [2.983, 7.044, 9.572], [1.488, 2.001, 3.089], [9.591, 5.302, 9.094], [3.419, 4.82, 1.907], [7.667, 8.906, 8.144], [7.251, 4.945, 5.333], [4.99, 4.958, 6.553], [5.836, 9.738, 6.513], [2.259, 1.457, 6.575], [8.341, 7.029, 2.745], [9.775, 3.418, 5.413], [9.323, 10.586, 3.983], [4.557, 10.106, 1.716]], "Si": [[3.208, 0.216, 7.06], [11.144, 4.927, 8.951], [3.096, 1.969, 3.019], [8.944, 9.753, 0.064], [4.527, 7.425, 9.877], [8.211, 4.502, 8.789], [5.003, 8.588, 1.314], [7.742, 7.385, 1.28], [7.9, 10.374, 8.822], [0.449, 9.664, 11.105], [6.3, 5.098, 11.006], [0.581, 8.717, 2.57], [6.447, 5.644, 6.533], [10.564, 11.313, 7.42], [6.137, 11.308, 6.793], [0.13, 2.193, 2.265], [9.735, 7.105, 3.57], [9.24, 0.105, 2.678], [1.493, 7.509, 9.162], [1.595, 0.328, 9.347], [1.228, 3.037, 10.819], [10.385, 9.662, 4.755], [4.065, 4.693, 3.394], [9.743, 4.118, 3.933], [6.875, 4.036, 4.039], [9.943, 2.945, 6.929], [6.254, 8.484, 7.441], [3.805, 3.704, 0.785], [2.421, 8.561, 6.586], [4.509, 10.673, 3.241], [6.919, 1.023, 4.23]], "Ti": [[1.727, 3.211, 6.972], [3.279, 7.803, 3.756], [3.265, 5.47, 6.412]]}}, "structure_relaxed_by_dft": {"cubic_cell_side_angstrom": 11.414, "positions_angstrom": {"O": [[1.485, 10.816, 10.656], [6.612, 8.531, 1.391], [0.483, 9.632, 1.274], [7.157, 6.02, 0.631], [8.682, 3.189, 7.926], [6.372, 2.538, 4.381], [8.138, 1.167, 3.172], [5.299, 4.01, 0.263], [10.612, 0.887, 2.342], [1.852, 4.345, 5.628], [0.228, 4.156, 10.226], [4.717, 0.664, 6.653], [0.539, 2.463, 0.728], [9.754, 8.159, 4.823], [7.381, 4.233, 10.14], [10.088, 5.653, 4.194], [3.564, 5.887, 4.394], [2.684, 3.694, 11.04], [10.346, 10.03, 10.712], [7.256, 5.408, 7.878], [8.863, 8.148, 0.378], [6.732, 11.384, 8.293], [1.457, 8.517, 7.887], [3.4, 7.232, 6.864], [9.289, 10.968, 8.316], [7.222, 0.524, 5.755], [6.35, 7.243, 6.4], [10.438, 1.427, 6.888], [5.672, 4.755, 3.223], [0.63, 6.213, 8.654], [4.523, 8.322, 11.211], [5.94, 11.315, 3.622], [8.275, 3.98, 3.234], [0.818, 8.227, 10.422], [2.777, 4.261, 7.869], [8.813, 10.642, 1.399], [7.817, 10.233, 10.416], [10.791, 3.452, 2.923], [11.224, 3.824, 7.625], [10.883, 7.543, 2.536], [3.056, 0.168, 8.669], [5.39, 6.069, 10.089], [3.661, 3.204, 3.947], [2.038, 8.03, 2.5], [1.924, 8.075, 5.129], [10.703, 10.262, 6.21], [5.184, 8.239, 8.642], [0.477, 11.242, 8.306], [0.308, 9.675, 3.835], [4.105, 9.394, 4.176], [3.712, 2.246, 1.536], [1.334, 1.892, 9.664], [3.481, 0.477, 3.487], [2.884, 10.138, 6.514], [4.504, 7.459, 2.373], [2.983, 7.035, 9.558], [1.494, 1.99, 3.093], [9.586, 5.312, 9.077], [3.398, 4.814, 1.908], [7.655, 8.897, 8.128], [7.237, 4.94, 5.321], [4.976, 4.942, 6.542], [5.823, 9.741, 6.503], [2.242, 1.47, 6.554], [8.343, 7.043, 2.76], [9.751, 3.397, 5.406], [9.329, 10.571, 3.98], [4.535, 10.091, 1.736]], "Si": [[3.198, 0.233, 7.036], [11.138, 4.934, 8.931], [3.103, 1.966, 3.036], [8.943, 9.749, 0.06], [4.524, 7.423, 9.876], [8.202, 4.508, 8.784], [4.995, 8.58, 1.323], [7.739, 7.388, 1.294], [7.888, 10.364, 8.813], [0.452, 9.652, 11.096], [6.301, 5.1, 11.014], [0.594, 8.705, 2.571], [6.436, 5.64, 6.524], [10.563, 11.304, 7.423], [6.127, 11.311, 6.787], [0.138, 2.19, 2.27], [9.737, 7.098, 3.586], [9.245, 0.101, 2.678], [1.495, 7.505, 9.15], [1.603, 0.318, 9.346], [1.227, 3.036, 10.812], [10.396, 9.655, 4.758], [4.057, 4.697, 3.39], [9.733, 4.11, 3.932], [6.868, 4.036, 4.022], [9.929, 2.939, 6.926], [6.237, 8.482, 7.429], [3.804, 3.696, 0.789], [2.417, 8.573, 6.568], [4.509, 10.662, 3.261], [6.917, 1.022, 4.226]], "Ti": [[1.714, 3.225, 6.95], [3.284, 7.799, 3.763], [3.263, 5.477, 6.404]]}}, "run_times": ["melt and quench on the learned potential PET-MAD-S 1.6 (with VASP's single points, to correct its pressure), 6 runs (99 to 102 atoms): 4,328 to 8,093 s each on 4 vCPUs (AMD EPYC).", "r²SCAN+rVV10 relaxation in VASP, 6 runs (99 to 102 atoms): 255 to 990 s each on 16 vCPUs (AMD EPYC, Intel Xeon).", "r²SCAN response to a field in VASP, 4 runs (99 to 102 atoms): 1,385 to 2,159 s each on 16 vCPUs (AMD EPYC).", "r²SCAN+rVV10 force constants in VASP, 4 runs (99 to 102 atoms): 479 to 1,034 s each on 16 vCPUs (AMD EPYC, Intel Xeon).", "r²SCAN+rVV10 elastic constants in VASP, 6 runs (99 to 102 atoms): 635 to 1,922 s each on 16 vCPUs (AMD EPYC, Intel Xeon).", "HSE06 levels in VASP, 4 runs (99 to 102 atoms): 116 to 192 s each on 16 vCPUs (AMD EPYC, Intel Xeon).", "r²SCAN optical spectrum in VASP, 4 runs (99 to 102 atoms): 381 to 863 s each on 16 vCPUs (AMD EPYC, Intel Xeon).", "r²SCAN response to a field in VASP (again, by damped steps, as the Born charges had missed their sum rule), 3 runs (99 to 102 atoms): 1,153 to 2,859 s each on 16 vCPUs (AMD EPYC, Intel Xeon)."]}